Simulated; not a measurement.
{"material": "amorphous Ti₀.₆Be₀.₄O₁.₆ on monolayer WS₂", "family": "amorphous insulators on monolayer channels", "design": {"channel": "WS2", "host": "Ti", "guest": "Be", "share": 0.4, "nitrogen": 0}, "what": "one periodic stack of amorphous Ti₀.₆Be₀.₄O₁.₆ and monolayer WS₂, with two interfaces", "formula": "Be20Ti30W12H8O84S24", "method": "A stack is periodic, with one perfect trigonal prismatic sheet of 12 formula units between the two faces of a film of the insulator. The film was melted and quenched alone by the learned potential PET-MAD, with every mass set to 25 u, and four hydrogens on each face, which extra anions balance (two H₂O in an oxide). Restraints kept it within 21 Å, the anions apart, and each hydrogen on an anion near its face. That potential, with D3's dispersion, laid the sheet on the film and set the stack's height. Then r²SCAN+rVV10 relaxed its atoms for up to about eight steps at Γ, and r²SCAN at one other k-point lined up the sheet and the film's middle by the potentials at their atoms. The insulator's edges are medians over 6 cells of the glass alone, which PET-MAD quenched and r²SCAN relaxed. They are from PBE0 with 1/ε∞ of exact exchange, in one snapshot of PET-MAD's zero-point and 300 K vibrations. The sheet is cut from the 2H crystal, as r²SCAN+rVV10 relaxes that. Its edges are the free sheet's in HSE06, each moved as spin–orbit coupling moves r²SCAN's. The code is our DFT code, but for the crystal, the spin–orbit shifts and the glass's ε∞, which are VASP's.", "check_against_measurements": {"summary": "This method failed its check, against 20 barriers for holes by photoemission on MoS₂ and WS₂ of one or more layers. A change of insulator was 1.31 eV off (root mean square), where 0.5 was allowed and predicting no change gives 1.28. The values were 1.0 eV off, and the worst, one each of TiO₂ and ZnO, 2.5 eV. Three changes of channel on silica were 0.95 eV off, against 0.57. Six conduction edges by internal photoemission were from 0.4 eV too low to 1.4 eV too high. These figures are from before hydrogen was tethered to the anions in the melt. The channel's gap, which the barrier for electrons subtracts, is unchecked, as are the density, the permittivity and the bonds.", "properties": {}}, "caveats": ["The barriers rest on the dipoles of the film's faces, which the potential and the assumed amount of hydrogen set, and the standard errors leave that out. The potential feels no long-range field, and nothing keeps a film unpolarised. So a stack's barriers are for the film's middle, between faces whose own can differ by 2 eV. An insulator that is grown on a sheet may meet it quite differently, and its screening of the sheet's gap isn't included.", "A stack has a gap if r²SCAN gives it over 0.3 eV at its one k-point. The others are averaged in, and the mean is unsound if they are the majority.", "By our own rule, a cell is partly crystallised if its cations' strongest Bragg peak is over half a perfect crystal's. Glassy ones have 0.15 to 0.4 of it, and some lie between.", "The hybrid's gaps of these glasses can miss those of real films by about 2 eV either way. Silica's is 9.9 eV against a measured 8.9 (Afanas'ev and Stesmans, 2000).", "The quick quench leaves defects in some films, such as molecules of water, or silicon with under four anions."], "this_stack": {"electron_barrier_ev": 0.68, "hole_barrier_ev": 2.281, "r2scan_gap_at_one_k_point_ev": 1.957}, "mean_of_all_stacks": {"electron_barrier_ev": 0.59, "hole_barrier_ev": 2.372, "percent_with_a_gap": 100.0}, "partly_crystallised": false, "strongest_bragg_peak_of_the_cations": 0.186, "closest_pair_across_without_hydrogen": {"atoms": "S–O", "angstrom": 2.94}, "hydrogens_on_no_anion": 0, "oxygens_with_two_or_more_hydrogens": 1, "quench_ps": 15.3, "structure_from_learned_potential": {"lattice_angstrom": [[10.97, 0.0, 0.0], [-5.485, 9.5, 0.0], [0.0, 0.0, 24.123]], "sites_fractional": [["W", 0.1512, 0.6721, 0.0704], ["S", 0.8189, 0.3387, 0.005], ["S", 0.8174, 0.3391, 0.1345], ["W", 0.3184, 0.0058, 0.07], ["S", 0.9861, 0.6733, 0.0052], ["S", 0.9841, 0.6722, 0.1348], ["W", 0.1505, 0.1714, 0.0699], ["S", 0.818, 0.8395, 0.0061], ["S", 0.8177, 0.8381, 0.1348], ["W", 0.318, 0.5057, 0.0697], ["S", 0.9841, 0.172, 0.006], ["S", 0.9849, 0.1729, 0.1351], ["W", 0.4855, 0.8391, 0.0704], ["S", 0.1515, 0.5059, 0.0057], ["S", 0.1517, 0.5054, 0.1349], ["W", 0.4851, 0.3387, 0.0693], ["S", 0.1515, 0.0054, 0.0055], ["S", 0.1515, 0.0059, 0.1348], ["W", 0.6514, 0.6715, 0.0699], ["S", 0.3173, 0.3383, 0.005], ["S", 0.3169, 0.3385, 0.1331], ["W", 0.8177, 0.0057, 0.0708], ["S", 0.4849, 0.6723, 0.0053], ["S", 0.4852, 0.6713, 0.1347], ["W", 0.6512, 0.1719, 0.0699], ["S", 0.3187, 0.8384, 0.006], ["S", 0.3184, 0.8398, 0.135], ["W", 0.8187, 0.5057, 0.0695], ["S", 0.4843, 0.1715, 0.0048], ["S", 0.4848, 0.1733, 0.1344], ["W", 0.9851, 0.8388, 0.0702], ["S", 0.6518, 0.5058, 0.0044], ["S", 0.6517, 0.5053, 0.134], ["W", 0.9845, 0.3391, 0.0701], ["S", 0.6522, 0.0053, 0.0055], ["S", 0.6517, 0.0063, 0.1354], ["Be", 0.0265, 0.5929, 0.572], ["O", 0.1965, 0.3191, 0.5233], ["Ti", 0.6372, 0.1456, 0.3142], ["Ti", 0.2459, 0.648, 0.3791], ["O", 0.6526, 0.7215, 0.4401], ["Ti", 0.7663, 0.4261, 0.3912], ["O", 0.433, 0.4981, 0.455], ["Be", 0.1357, 0.1009, 0.6445], ["O", 0.5799, 0.4364, 0.7156], ["Be", 0.8824, 0.1283, 0.2768], ["Be", 0.1657, 0.9562, 0.7607], ["O", 0.985, 0.2073, 0.3254], ["O", 0.4208, 0.1724, 0.4093], ["O", 0.0864, 0.791, 0.7762], ["O", 0.0909, 0.0194, 0.5089], ["Ti", 0.8261, 0.8454, 0.4108], ["O", 0.2296, 0.797, 0.3446], ["O", 0.1178, 0.5381, 0.773], ["Ti", 0.8346, 0.8488, 0.29], ["Be", 0.3934, 0.6022, 0.6216], ["O", 0.071, 0.5957, 0.6373], ["O", 0.708, 0.8425, 0.3432], ["O", 0.5236, 0.0089, 0.6668], ["Ti", 0.0484, 0.7717, 0.3826], ["O", 0.3321, 0.001, 0.7619], ["O", 0.3753, 0.2381, 0.4986], ["O", 0.7905, 0.6803, 0.2616], ["O", 0.2611, 0.7609, 0.6986], ["Be", 0.9658, 0.0037, 0.8471], ["Be", 0.1136, 0.309, 0.8815], ["O", 0.9766, 0.4675, 0.2586], ["O", 0.6274, 0.4536, 0.4159], ["O", 0.5564, 0.9707, 0.5539], ["Be", 0.1669, 0.1435, 0.7669], ["Ti", 0.1814, 0.4447, 0.7321], ["O", 0.3031, 0.9423, 0.522], ["Ti", 0.7129, 0.8993, 0.7642], ["O", 0.774, 0.1786, 0.2664], ["O", 0.135, 0.0422, 0.7104], ["O", 0.9642, 0.4265, 0.3828], ["O", 0.7555, 0.1175, 0.7409], ["O", 0.8616, 0.4533, 0.5798], ["Ti", 0.6539, 0.6479, 0.5831], ["Be", 0.9613, 0.7805, 0.6097], ["O", 0.9957, 0.9454, 0.6175], ["O", 0.5852, 0.2215, 0.7668], ["O", 0.0685, 0.4196, 0.8849], ["O", 0.9811, 0.283, 0.454], ["Be", 0.6286, 0.3289, 0.7172], ["Ti", 0.2693, 0.5081, 0.5097], ["O", 0.0355, 0.7441, 0.5571], ["O", 0.5413, 0.9627, 0.3346], ["Be", 0.685, 0.1291, 0.6835], ["O", 0.0305, 0.1664, 0.6448], ["O", 0.8326, 0.3198, 0.8191], ["Ti", 0.8635, 0.0086, 0.5982], ["O", 0.4526, 0.3602, 0.2329], ["O", 0.9382, 0.8688, 0.888], ["O", 0.8849, 0.5221, 0.717], ["O", 0.8946, 0.012, 0.4369], ["O", 0.7036, 0.2826, 0.6725], ["O", 0.8766, 0.9989, 0.2493], ["O", 0.7586, 0.0814, 0.6351], ["Ti", 0.0669, 0.3267, 0.3782], ["O", 0.004, 0.7861, 0.6767], ["O", 0.0019, 0.1508, 0.8783], ["O", 0.9741, 0.6271, 0.8647], ["O", 0.8363, 0.4587, 0.4684], ["O", 0.4007, 0.5195, 0.5684], ["O", 0.1771, 0.2427, 0.4157], ["O", 0.1108, 0.6684, 0.4314], ["O", 0.3358, 0.2281, 0.7845], ["O", 0.1951, 0.9389, 0.4172], ["Ti", 0.9888, 0.474, 0.836], ["Ti", 0.9447, 0.1604, 0.7076], ["O", 0.7987, 0.6596, 0.6144], ["O", 0.5237, 0.8656, 0.7661], ["O", 0.1162, 0.5373, 0.5293], ["O", 0.6682, 0.7129, 0.7604], ["Be", 0.9817, 0.9185, 0.6871], ["O", 0.988, 0.35, 0.6927], ["Ti", 0.3667, 0.9896, 0.377], ["Ti", 0.0571, 0.6828, 0.7132], ["Ti", 0.3648, 0.3227, 0.5656], ["O", 0.2685, 0.3557, 0.874], ["Ti", 0.394, 0.8321, 0.5362], ["O", 0.5565, 0.3914, 0.5858], ["O", 0.8106, 0.9586, 0.8233], ["Be", 0.2345, 0.6565, 0.6474], ["O", 0.3692, 0.495, 0.7639], ["Be", 0.7965, 0.5692, 0.2977], ["O", 0.3479, 0.7204, 0.5991], ["O", 0.6834, 0.5712, 0.5142], ["Ti", 0.702, 0.4171, 0.5392], ["O", 0.3978, 0.3669, 0.3471], ["Ti", 0.3924, 0.391, 0.8238], ["Ti", 0.0578, 0.8116, 0.8522], ["O", 0.4128, 0.7082, 0.4906], ["Ti", 0.5417, 0.5721, 0.7195], ["Ti", 0.4889, 0.3155, 0.3002], ["Be", 0.7216, 0.2151, 0.7807], ["Ti", 0.0358, 0.1559, 0.4832], ["Ti", 0.0059, 0.4713, 0.4592], ["O", 0.889, 0.6047, 0.3518], ["O", 0.4485, 0.9693, 0.4361], ["Ti", 0.4469, 0.116, 0.4824], ["O", 0.4375, 0.7168, 0.3829], ["Be", 0.613, 0.5621, 0.4561], ["O", 0.0955, 0.0103, 0.8111], ["O", 0.9147, 0.1173, 0.54], ["Ti", 0.8865, 0.4218, 0.6581], ["Ti", 0.3674, 0.3188, 0.4214], ["Ti", 0.4157, 0.9115, 0.7263], ["O", 0.2224, 0.8889, 0.8884], ["O", 0.5407, 0.6435, 0.6504], ["O", 0.8617, 0.9552, 0.7092], ["O", 0.103, 0.2481, 0.7554], ["O", 0.5631, 0.4585, 0.8553], ["O", 0.1886, 0.5024, 0.3256], ["O", 0.207, 0.504, 0.4325], ["O", 0.7241, 0.8359, 0.5726], ["O", 0.6133, 0.2344, 0.5121], ["Be", 0.4268, 0.1577, 0.7753], ["Ti", 0.1071, 0.8741, 0.4968], ["Be", 0.4886, 0.6723, 0.4398], ["O", 0.2772, 0.2015, 0.6167], ["O", 0.4526, 0.1309, 0.3049], ["O", 0.6821, 0.408, 0.306], ["O", 0.6955, 0.2363, 0.3791], ["Be", 0.6034, 0.0062, 0.613], ["O", 0.9601, 0.8718, 0.3464], ["O", 0.9421, 0.7774, 0.4452], ["O", 0.2665, 0.5309, 0.668], ["Be", 0.566, 0.8424, 0.3526], ["H", 0.4494, 0.4457, 0.2283], ["H", 0.1181, 0.494, 0.2975], ["H", 0.9012, 0.3688, 0.2618], ["H", 0.9986, 0.4814, 0.2195], ["H", 0.2575, 0.8438, 0.9129], ["H", 0.8429, 0.805, 0.899], ["H", 0.5909, 0.4703, 0.8937], ["H", 0.911, 0.1443, 0.8789]]}, "structure_after_r2scan": {"lattice_angstrom": [[10.97, 0.0, 0.0], [-5.485, 9.5, 0.0], [0.0, 0.0, 24.123]], "sites_fractional": [["W", 0.1196, 0.6893, 0.0711], ["S", 0.787, 0.3558, 0.0052], ["S", 0.7855, 0.356, 0.1355], ["W", 0.2865, 0.0228, 0.0705], ["S", 0.9542, 0.6901, 0.0055], ["S", 0.9525, 0.6889, 0.1358], ["W", 0.1189, 0.1885, 0.0706], ["S", 0.7869, 0.8566, 0.0055], ["S", 0.7855, 0.8542, 0.1353], ["W", 0.2865, 0.5229, 0.0703], ["S", 0.9522, 0.1896, 0.0062], ["S", 0.9531, 0.1896, 0.1361], ["W", 0.4543, 0.8558, 0.0712], ["S", 0.1195, 0.5235, 0.0059], ["S", 0.1204, 0.5229, 0.1357], ["W", 0.4533, 0.3554, 0.07], ["S", 0.1198, 0.0225, 0.0054], ["S", 0.1199, 0.0226, 0.1358], ["W", 0.6199, 0.6887, 0.07], ["S", 0.2854, 0.3556, 0.0055], ["S", 0.286, 0.3558, 0.1345], ["W", 0.7863, 0.0224, 0.0711], ["S", 0.453, 0.6894, 0.0053], ["S", 0.454, 0.6884, 0.1357], ["W", 0.6198, 0.1887, 0.0703], ["S", 0.2876, 0.8552, 0.0069], ["S", 0.287, 0.8565, 0.136], ["W", 0.7868, 0.5228, 0.0701], ["S", 0.453, 0.1883, 0.005], ["S", 0.4537, 0.189, 0.135], ["W", 0.9534, 0.856, 0.0706], ["S", 0.6201, 0.5221, 0.0047], ["S", 0.62, 0.5223, 0.1349], ["W", 0.953, 0.3562, 0.0708], ["S", 0.62, 0.0218, 0.0057], ["S", 0.6201, 0.0229, 0.1362], ["Be", 0.0352, 0.588, 0.5719], ["O", 0.2055, 0.3159, 0.5236], ["Ti", 0.6431, 0.1427, 0.3136], ["Ti", 0.2543, 0.6475, 0.3795], ["O", 0.6598, 0.7176, 0.4401], ["Ti", 0.7699, 0.4217, 0.3912], ["O", 0.4388, 0.496, 0.4559], ["Be", 0.1452, 0.0953, 0.6443], ["O", 0.5897, 0.4312, 0.7162], ["Be", 0.8909, 0.1272, 0.2769], ["Be", 0.1744, 0.9511, 0.7612], ["O", 0.9935, 0.2059, 0.3255], ["O", 0.423, 0.1653, 0.4093], ["O", 0.0941, 0.7854, 0.7761], ["O", 0.1014, 0.0167, 0.5084], ["Ti", 0.8337, 0.8413, 0.4107], ["O", 0.2364, 0.7948, 0.3439], ["O", 0.129, 0.534, 0.7738], ["Ti", 0.8425, 0.8464, 0.2899], ["Be", 0.4028, 0.5982, 0.6214], ["O", 0.0802, 0.589, 0.6372], ["O", 0.7159, 0.8405, 0.3434], ["O", 0.5337, 0.0037, 0.6662], ["Ti", 0.0562, 0.769, 0.3813], ["O", 0.341, 0.9951, 0.7615], ["O", 0.3852, 0.2364, 0.4984], ["O", 0.8013, 0.679, 0.2618], ["O", 0.2691, 0.7541, 0.6991], ["Be", 0.9772, 0.9977, 0.8473], ["Be", 0.1271, 0.2988, 0.8823], ["O", 0.97, 0.4738, 0.261], ["O", 0.6269, 0.4451, 0.417], ["O", 0.5634, 0.9681, 0.5529], ["Be", 0.1787, 0.1397, 0.7671], ["Ti", 0.1934, 0.4414, 0.7328], ["O", 0.3112, 0.9376, 0.5207], ["Ti", 0.7237, 0.8968, 0.7632], ["O", 0.7827, 0.1783, 0.2667], ["O", 0.1434, 0.0372, 0.7102], ["O", 0.9656, 0.4178, 0.3835], ["O", 0.7667, 0.1128, 0.7399], ["O", 0.8702, 0.4485, 0.5797], ["Ti", 0.6637, 0.6457, 0.5831], ["Be", 0.971, 0.7762, 0.6094], ["O", 0.0054, 0.941, 0.6173], ["O", 0.5962, 0.2156, 0.767], ["O", 0.0827, 0.41, 0.8849], ["O", 0.9912, 0.2805, 0.4546], ["Be", 0.64, 0.3244, 0.7177], ["Ti", 0.277, 0.503, 0.5091], ["O", 0.0445, 0.7393, 0.5573], ["O", 0.5469, 0.959, 0.3343], ["Be", 0.6954, 0.1241, 0.683], ["O", 0.0407, 0.1628, 0.645], ["O", 0.8466, 0.3154, 0.8178], ["Ti", 0.8738, 0.0057, 0.5988], ["O", 0.4403, 0.346, 0.2327], ["O", 0.9417, 0.857, 0.8862], ["O", 0.8941, 0.5157, 0.7164], ["O", 0.9043, 0.0094, 0.4364], ["O", 0.713, 0.2773, 0.6726], ["O", 0.8878, 0.9984, 0.25], ["O", 0.768, 0.08, 0.6336], ["Ti", 0.0757, 0.3249, 0.3783], ["O", 0.0117, 0.7803, 0.6766], ["O", 0.0163, 0.1401, 0.8824], ["O", 0.99, 0.6207, 0.8659], ["O", 0.8424, 0.4572, 0.4679], ["O", 0.4094, 0.516, 0.568], ["O", 0.1873, 0.2421, 0.4159], ["O", 0.1177, 0.6631, 0.4301], ["O", 0.3478, 0.2234, 0.7831], ["O", 0.2021, 0.9318, 0.4176], ["Ti", 0.0028, 0.4669, 0.8372], ["Ti", 0.9575, 0.1573, 0.7085], ["O", 0.8079, 0.6554, 0.6141], ["O", 0.5336, 0.8624, 0.7656], ["O", 0.1239, 0.534, 0.5288], ["O", 0.6794, 0.71, 0.7596], ["Be", 0.991, 0.9134, 0.6867], ["O", 0.9983, 0.3452, 0.6937], ["Ti", 0.376, 0.9866, 0.3761], ["Ti", 0.0653, 0.6774, 0.7132], ["Ti", 0.374, 0.3192, 0.5652], ["O", 0.282, 0.3482, 0.8725], ["Ti", 0.4004, 0.8272, 0.5371], ["O", 0.5654, 0.3873, 0.5859], ["O", 0.8244, 0.9588, 0.8218], ["Be", 0.2432, 0.6504, 0.6478], ["O", 0.3814, 0.4915, 0.7633], ["Be", 0.8057, 0.5646, 0.2966], ["O", 0.3572, 0.716, 0.5999], ["O", 0.6902, 0.5678, 0.5144], ["Ti", 0.7102, 0.4136, 0.5388], ["O", 0.4035, 0.3626, 0.3466], ["Ti", 0.4065, 0.3867, 0.8224], ["Ti", 0.0658, 0.8031, 0.8522], ["O", 0.4191, 0.7054, 0.4906], ["Ti", 0.5531, 0.5686, 0.7189], ["Ti", 0.4922, 0.3117, 0.2988], ["Be", 0.7333, 0.2095, 0.7804], ["Ti", 0.044, 0.1516, 0.4828], ["Ti", 0.0112, 0.4666, 0.4589], ["O", 0.8924, 0.5995, 0.3528], ["O", 0.4585, 0.9671, 0.435], ["Ti", 0.4547, 0.1115, 0.482], ["O", 0.4463, 0.7143, 0.3831], ["Be", 0.6185, 0.5582, 0.4567], ["O", 0.1055, 0.0068, 0.8105], ["O", 0.9256, 0.1137, 0.5402], ["Ti", 0.8961, 0.4151, 0.6576], ["Ti", 0.3782, 0.3169, 0.4213], ["Ti", 0.425, 0.9069, 0.7257], ["O", 0.2359, 0.8913, 0.8845], ["O", 0.5498, 0.6395, 0.6499], ["O", 0.8691, 0.9502, 0.7071], ["O", 0.1159, 0.2456, 0.7562], ["O", 0.5798, 0.4578, 0.8525], ["O", 0.1903, 0.502, 0.3254], ["O", 0.2135, 0.5016, 0.432], ["O", 0.7332, 0.8337, 0.5732], ["O", 0.6215, 0.2307, 0.5114], ["Be", 0.4371, 0.1514, 0.775], ["Ti", 0.1142, 0.8694, 0.4962], ["Be", 0.4963, 0.6697, 0.4401], ["O", 0.286, 0.1952, 0.6158], ["O", 0.4586, 0.1271, 0.3049], ["O", 0.6857, 0.405, 0.3047], ["O", 0.6971, 0.2321, 0.379], ["Be", 0.6133, 0.0046, 0.6117], ["O", 0.9687, 0.8686, 0.3465], ["O", 0.9501, 0.7747, 0.4448], ["O", 0.2764, 0.5257, 0.6681], ["Be", 0.5738, 0.8399, 0.3526], ["H", 0.3846, 0.3915, 0.2305], ["H", 0.1167, 0.4958, 0.2995], ["H", 0.9014, 0.3724, 0.262], ["H", 0.9993, 0.4929, 0.2227], ["H", 0.275, 0.8486, 0.9082], ["H", 0.844, 0.7923, 0.8938], ["H", 0.603, 0.4686, 0.8915], ["H", 0.9253, 0.1314, 0.8883]]}, "definitions": "The barrier for holes is the channel's valence edge less the insulator's, and that for electrons is the insulator's conduction edge less the channel's. By our own rule, the glass's valence edge passes over one filled level for every 20 anions, which in oxides usually puts it 0.2 to 0.7 eV under the highest, and with nitrogen can put it further. Its conduction edge passes over up to as many empty levels that are spread over fewer than ten atoms.", "run_times": ["r²SCAN and HSE06 on the channel in our DFT code, 2 runs (3 to 12 atoms): 22 to 28 s each on 16 vCPUs (AMD EPYC, Intel Xeon).", "melt, quench and vibrations of the glass with PET-MAD, 6 runs (117 atoms): 2,431 to 4,009 s each on 4 vCPUs (AMD EPYC).", "r²SCAN relaxation of the glass in our DFT code, 6 runs (117 atoms): 171 to 417 s each on 16 vCPUs (AMD EPYC).", "levels of the glass in our DFT code, once with HSE06 and twice with dielectric-dependent PBE0, 6 runs (117 atoms): 434 to 1,098 s each on 16 vCPUs (AMD EPYC, Intel Xeon).", "melt and quench of the film with PET-MAD, 16 runs (142 atoms): 2,211 to 3,028 s each on 4 vCPUs (AMD EPYC).", "relaxation of the sheet on the film with PET-MAD and D3, 16 runs (178 atoms): 366 to 1,260 s each on 4 vCPUs (AMD EPYC, Intel Xeon).", "r²SCAN+rVV10 relaxation of the stack in our DFT code, 16 runs (178 atoms): 61 to 103 s each on 16 vCPUs (AMD EPYC, Intel Xeon)."]}